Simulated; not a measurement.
{"formula": "Y2Co2Si2C", "space_group": "C2/m", "property": "plasma frequency and Fermi velocity", "method": {"name": "r²SCAN", "program": "The DFT code and BoltzTraP2 26.3.1", "known_error": "In our tests on 28 metals, its plasma frequencies missed the measured ones by 13% in the median and were mostly too high, most of all in the magnets Fe and FeSn, at 1.7 and 2.6 times the measured."}, "notes": ["BoltzTraP2 interpolated the bands from 319 irreducible k-points. The sums over the Fermi surface are at 300 K, without spin–orbit coupling. The plasma frequency is Drude's, unscreened. All electrons are taken to have one mean free path λ, which isn't calculated. Correlations that make electrons heavier are left out.", "These are the figures of the magnetic order that is given, and can change much with that order.", "The remaining notes are on the crystal's structure and ground state.", "r²SCAN can give a metal moments that are too large, or that the real one lacks, and can choose the wrong order."], "values": {"plasma_frequency_eV": 2.92, "rms_fermi_velocity_1e5_m_per_s": 3.11, "resistivity_times_mean_free_path_1e-16_ohm_m2": 18.9, "lowest_plasma_frequency_eV": 2.19, "highest_plasma_frequency_eV": 3.24, "resistivity_times_mean_free_path_along_best_axis_1e-16_ohm_m2": 15.5, "resistivity_times_mean_free_path_along_worst_axis_1e-16_ohm_m2": 32.3}, "structure": {"cell": {"a": 10.583, "b": 3.884, "c": 6.789, "beta": 129.98}, "sites": [["Y", "4i", 0.438, 0, 0.703], ["Co", "4i", 0.1983, 0, 0.089], ["Si", "4i", 0.158, 0, 0.7091], ["C", "2a", 0, 0, 0]], "relaxed_in": "r²SCAN", "starting_structure": "a calculated one from the Open Quantum Materials Database"}, "ground_state": {"method": "r²SCAN", "program": "dft", "energy_above_hull_meV_per_atom": 0, "magnetic_order": "antiferromagnetic"}, "notes_on_the_results": {"notes": ["The plasma frequency is 3.24 eV along b, 3.21 at 25° from the normal to the ab plane and 2.19 at 5° from [10−1], with a root mean square of 2.92. On their own k-mesh, these sums have 0.52 states per eV and atom at the Fermi level.", "The resistivity times λ is 15.5 × 10⁻¹⁶ Ω m² at 19° from the normal to the ab plane, 15.9 along b and 32.3 at 19° from a, with a harmonic mean of 18.9."]}, "run_times": {"this_property": ["r²SCAN single point with band energies, 3 runs (14 atoms, 576 k-points, spin-polarised): from 28 s (bands at 112 k-points) to 65 s (bands at 320 k-points) on 16 vCPUs (AMD EPYC), summing to 2.6 min.", "BoltzTraP2, band interpolation and Boltzmann transport, 2 runs (14 atoms, 14 bands): 4 s (112 irreducible k-points) and 5 s (319 irreducible k-points) on 4 vCPUs (Intel Xeon).", "Together these used 42 vCPU-minutes."]}}